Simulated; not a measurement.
{"material": "amorphous SiO₂/largely crystalline HfO₂ with an oxide layer of 75% Ag and 25% Mg", "family": "dipole layers between amorphous silica and largely crystalline hafnia", "design": {"dopant": "Mg", "codopant": "Ag", "share": 75}, "added_cations_1e14_per_cm2": {"Ag": 5.44, "Mg": 1.81}, "method": "Learned potentials made this structure. NEP89 quenched the two films, and PET-MAD relaxed them, and then, with every mass set to 25 u, melted the middle of the stack at 5000 K, held it at 3200 K for 4.5 ps, cooled it to 1400 K in 9 ps and then to 100 K, and relaxed it. r²SCAN at 500 eV (PAW, Γ point, dipole correction) then relaxed it for up to 12 steps, towards 0.12 eV/Å. Atoms tagged 0 stayed where the potentials put them, and those tagged 2 moved as one body. The undoped stacks' and crystalline oxides' values were calculated beforehand in the DFT code, with the same PAW files. A threshold shift is the vacuum step of a blank, which is the same stack with a layer of HfO₂, less this stack's.", "check_against_measurements": "This method missed its check: for six elements, differences between mean shifts were 0.32 V off, where 0.25 was allowed and predicting no change gives 0.44. That supports a large change's direction, and not its size. The other quantities are unchecked. No measured shift was compared for Ag.", "limits": "There is no silicon channel, gate metal or fixed charge, and the layer was put at the interface by hand. The potentials have no explicit long-range electrostatics. PET-MAD's energies favour large dipoles more than r²SCAN's do, so it probably exaggerates differences between layers. The slab's free faces can set its gap. The melt's height is fixed by an assumed volume for each oxide, which the added thickness mostly repeats.", "note": "This is one small glass. Its step scatters from glass to glass by 0.6 to 1.2 V, depending on the layer, so only the mean of many is a prediction. A state's shares are as the DFT code divides it among the atoms, and another division would give other shares.", "zero_of_the_shifts": "The blank only adds HfO₂ to HfO₂, which should shift nothing, yet its vacuum step lies 0.26 ± 0.05 V from that of the stack with no layer, for an unknown cause. So the zero of these shifts is unsure by about that much, and those from the blank were mostly more negative than the measured ones.", "threshold_shift_of_all_cells_V": {"mean": -0.831, "standard_error": 0.078, "cells": 123, "mean_from_the_stack_with_no_layer": -0.569}, "r2SCAN": {"vacuum_step_hafnia_less_silica_eV": -0.757, "slab_gap_eV": 2.226, "highest_filled_state_shares": {"Si": 0.03, "O": 0.59, "Hf": 0.0, "Ag": 0.38, "Mg": 0.0}, "lowest_empty_state_shares": {"Si": 0.04, "O": 0.43, "Hf": 0.03, "Ag": 0.49, "Mg": 0.0}, "threshold_shift_V": -0.787, "largest_force_left_eV_per_angstrom": 0.116, "dopants": {"Ag": {"effective_coordination_number": 2.75, "oxygen_bond_angstrom": 2.27, "share_of_its_oxygens_on_Si": 0.8, "share_of_its_oxygens_on_Hf": 0.53}, "Mg": {"effective_coordination_number": 4.14, "oxygen_bond_angstrom": 2.003, "share_of_its_oxygens_on_Si": 0.22, "share_of_its_oxygens_on_Hf": 1.0}}, "Si_O_Si_bridges": 40, "oxygens_on_one_Si": 16, "O_O_bonds": 0}, "structure_from_the_learned_potentials": {"cell_angstrom": [10.5, 10.5, 28.0], "elements": "Si O Si Si Si O O O O Si O O Si O O O O O Si O O Si O O Si Si O Si O Si O O O O Si O O Si O Si O O O Si Si O Si Si Si O Si O O O Si O O O O O O O O Si O O O O O Si O O Hf O Hf O O O O O O Hf O O O Hf Hf O Hf O O Hf Hf Hf O O Hf O Hf O O Hf Hf Hf O Hf O O O Hf O O Hf Hf Hf O O O O O O Hf O O Hf O O O O O O O O O O Hf O O Hf Hf O O O O Ag O O Ag O O Mg Ag Mg Ag O Ag Ag", "tags": "0000100111000100000111001101100111011011100001101100001110011011110010002212121222122121222221112111211221222211221221211221112222211111121111111111111111111", "positions_angstrom": [[8.664, 9.329, 6.156], [10.185, 8.838, 6.095], [7.684, 6.596, 6.009], [7.259, 2.282, 8.435], [6.332, 10.197, 15.288], [2.057, 10.131, 6.077], [5.978, 1.662, 7.641], [2.115, 6.195, 11.504], [3.092, 8.595, 12.024], [2.818, 2.415, 8.957], [9.453, 3.037, 5.162], [3.985, 9.291, 7.552], [4.941, 5.082, 6.182], [0.118, 0.66, 8.551], [10.035, 4.465, 7.411], [1.264, 8.725, 8.141], [8.048, 9.364, 7.676], [1.68, 3.224, 8.208], [7.469, 8.053, 8.476], [3.12, 0.649, 12.153], [3.781, 7.39, 9.817], [0.816, 0.842, 15.352], [6.226, 5.941, 5.666], [8.746, 0.332, 5.546], [5.341, 4.387, 9.088], [3.47, 7.12, 11.448], [8.416, 2.32, 7.32], [2.013, 1.852, 11.953], [4.224, 3.19, 9.208], [5.539, 1.998, 6.095], [4.389, 0.881, 5.825], [0.167, 4.749, 12.579], [10.151, 9.16, 10.199], [7.599, 1.4, 9.739], [3.386, 0.126, 6.866], [2.176, 2.296, 10.432], [0.486, 4.923, 9.872], [2.026, 5.938, 6.03], [9.937, 6.824, 11.345], [3.224, 9.903, 11.109], [6.843, 3.777, 8.885], [6.88, 1.986, 5.173], [7.811, 8.13, 5.408], [4.512, 8.522, 8.853], [0.859, 4.606, 8.325], [0.476, 1.826, 12.44], [2.799, 3.264, 14.459], [1.22, 8.806, 6.519], [0.584, 5.66, 11.314], [5.42, 5.226, 10.442], [9.922, 4.499, 5.782], [8.8, 5.603, 5.387], [1.813, 5.718, 7.63], [5.887, 7.891, 8.335], [9.196, 8.208, 11.0], [6.247, 6.721, 16.632], [7.989, 9.927, 15.374], [4.932, 5.23, 7.786], [3.539, 5.602, 5.564], [1.982, 10.081, 10.155], [3.678, 3.614, 17.295], [0.9, 5.006, 5.266], [4.575, 9.74, 10.109], [0.709, 9.859, 9.171], [7.853, 7.985, 10.061], [4.542, 6.644, 12.595], [4.967, 3.49, 5.871], [1.839, 7.519, 5.776], [8.69, 8.913, 12.38], [8.409, 1.913, 5.748], [7.998, 6.759, 7.624], [3.024, 1.074, 8.11], [6.292, 5.228, 21.312], [7.404, 3.479, 21.021], [8.159, 5.913, 16.295], [10.125, 10.476, 20.824], [6.828, 3.604, 16.545], [7.734, 1.73, 22.835], [7.878, 3.116, 13.377], [4.925, 1.726, 22.787], [10.124, 3.472, 20.82], [3.628, 10.476, 22.41], [2.657, 3.058, 12.848], [2.155, 10.475, 21.018], [7.405, 10.481, 21.022], [2.42, 2.158, 17.489], [1.04, 1.726, 21.301], [1.876, 4.49, 14.893], [1.042, 8.726, 21.303], [2.483, 8.727, 22.833], [2.483, 1.728, 22.827], [8.88, 3.476, 22.408], [1.042, 5.225, 21.302], [10.305, 3.504, 18.683], [0.933, 6.457, 16.79], [6.304, 5.174, 19.165], [6.293, 8.73, 21.31], [3.594, 6.474, 18.233], [10.489, 6.994, 18.532], [8.74, 2.233, 18.574], [4.876, 10.479, 20.828], [5.434, 6.851, 18.533], [2.65, 5.358, 16.907], [8.879, 10.478, 22.41], [7.736, 5.227, 22.838], [5.185, 0.058, 18.666], [10.177, 1.727, 22.78], [4.926, 5.227, 22.786], [2.154, 6.976, 21.02], [6.289, 1.729, 21.311], [6.174, 1.176, 14.617], [5.738, 8.876, 14.538], [3.628, 6.975, 22.412], [3.626, 3.476, 22.411], [6.32, 3.198, 14.728], [10.122, 6.975, 20.82], [4.926, 8.726, 22.783], [9.352, 7.185, 14.851], [2.483, 5.226, 22.832], [8.773, 4.756, 17.965], [6.116, 1.755, 19.111], [8.882, 6.976, 22.411], [7.736, 8.732, 22.837], [10.096, 1.836, 15.051], [7.137, 3.425, 18.481], [0.793, 5.249, 19.221], [4.875, 6.976, 20.827], [10.178, 5.224, 22.777], [4.875, 3.476, 20.828], [2.155, 3.478, 21.015], [10.178, 8.721, 22.779], [1.141, 1.885, 19.146], [0.566, 9.969, 14.519], [8.842, 7.329, 17.526], [0.997, 0.526, 16.91], [5.236, 6.897, 14.589], [0.9, 8.624, 19.128], [7.404, 6.98, 21.027], [9.329, 9.017, 14.272], [9.814, 3.294, 13.733], [5.911, 8.723, 19.134], [3.644, 6.392, 15.495], [3.312, 0.477, 18.3], [9.388, 4.61, 15.153], [6.843, 5.373, 12.123], [4.382, 3.488, 14.592], [2.267, 1.828, 15.21], [8.618, 0.562, 17.241], [6.633, 5.402, 14.42], [5.806, 10.315, 16.807], [1.38, 10.406, 18.78], [9.921, 1.724, 10.346], [0.397, 5.863, 14.961], [4.285, 4.106, 11.868], [1.073, 3.61, 17.18], [7.454, 2.481, 11.489], [6.722, 10.171, 10.901]]}, "structure_after_r2SCAN": {"cell_angstrom": [10.5, 10.5, 28.0], "elements": "Si O Si Si Si O O O O Si O O Si O O O O O Si O O Si O O Si Si O Si O Si O O O O Si O O Si O Si O O O Si Si O Si Si Si O Si O O O Si O O O O O O O O Si O O O O O Si O O Hf O Hf O O O O O O Hf O O O Hf Hf O Hf O O Hf Hf Hf O O Hf O Hf O O Hf Hf Hf O Hf O O O Hf O O Hf Hf Hf O O O O O O Hf O O Hf O O O O O O O O O O Hf O O Hf Hf O O O O Ag O O Ag O O Mg Ag Mg Ag O Ag Ag", "tags": "0000100111000100000111001101100111011011100001101100001110011011110010002212121222122121222221112111211221222211221221211221112222211111121111111111111111111", "positions_angstrom": [[8.664, 9.329, 6.156], [10.185, 8.838, 6.095], [7.684, 6.596, 6.009], [7.259, 2.282, 8.435], [6.512, 10.177, 15.134], [2.057, 10.131, 6.077], [5.978, 1.662, 7.641], [2.211, 6.152, 11.475], [3.114, 8.566, 12.014], [2.845, 2.429, 8.932], [9.453, 3.037, 5.162], [3.985, 9.291, 7.552], [4.941, 5.082, 6.182], [0.208, 0.704, 8.457], [10.035, 4.465, 7.411], [1.264, 8.725, 8.141], [8.048, 9.364, 7.676], [1.68, 3.224, 8.208], [7.469, 8.053, 8.476], [3.161, 0.631, 12.129], [3.794, 7.382, 9.796], [1.029, 0.8, 15.252], [6.226, 5.941, 5.666], [8.746, 0.332, 5.546], [5.361, 4.394, 9.084], [3.544, 7.103, 11.434], [8.416, 2.32, 7.32], [2.071, 1.841, 11.912], [4.243, 3.2, 9.209], [5.539, 1.998, 6.095], [4.389, 0.881, 5.825], [0.235, 4.814, 12.569], [10.058, 9.284, 10.101], [7.57, 1.354, 9.717], [3.386, 0.126, 6.866], [2.196, 2.241, 10.384], [0.493, 4.907, 9.873], [2.026, 5.938, 6.03], [10.104, 6.925, 11.265], [3.23, 9.875, 11.1], [6.86, 3.78, 8.871], [6.88, 1.986, 5.173], [7.811, 8.13, 5.408], [4.512, 8.522, 8.853], [0.859, 4.606, 8.325], [0.532, 1.835, 12.385], [2.951, 3.23, 14.343], [1.22, 8.806, 6.519], [0.668, 5.685, 11.288], [5.471, 5.268, 10.408], [9.922, 4.499, 5.782], [8.8, 5.603, 5.387], [1.813, 5.718, 7.63], [5.887, 7.891, 8.335], [9.236, 8.239, 10.937], [6.508, 6.676, 16.508], [8.177, 9.929, 15.24], [4.932, 5.23, 7.786], [3.539, 5.602, 5.564], [1.957, 10.041, 10.18], [3.942, 3.534, 17.118], [0.9, 5.006, 5.266], [4.584, 9.73, 10.104], [0.719, 9.895, 9.138], [7.875, 7.944, 10.052], [4.64, 6.651, 12.553], [4.967, 3.49, 5.871], [1.839, 7.519, 5.776], [8.744, 8.907, 12.336], [8.409, 1.913, 5.748], [7.998, 6.759, 7.624], [3.024, 1.074, 8.11], [6.65, 5.168, 21.169], [7.762, 3.419, 20.879], [8.436, 5.939, 16.278], [10.483, 10.416, 20.681], [7.068, 3.511, 16.442], [8.093, 1.67, 22.693], [8.07, 3.054, 13.328], [5.284, 1.666, 22.645], [10.482, 3.412, 20.677], [3.986, 10.416, 22.268], [2.718, 3.076, 12.741], [2.514, 10.415, 20.876], [7.764, 10.421, 20.88], [2.704, 2.066, 17.347], [1.399, 1.666, 21.158], [2.061, 4.462, 14.807], [1.4, 8.666, 21.161], [2.842, 8.667, 22.691], [2.841, 1.668, 22.684], [9.238, 3.416, 22.266], [1.4, 5.165, 21.159], [10.604, 3.458, 18.559], [1.162, 6.42, 16.665], [6.615, 5.131, 19.022], [6.651, 8.67, 21.167], [3.861, 6.405, 18.137], [10.79, 6.949, 18.445], [9.048, 2.183, 18.44], [5.234, 10.419, 20.685], [5.691, 6.795, 18.444], [2.859, 5.28, 16.859], [9.238, 10.418, 22.268], [8.095, 5.167, 22.695], [5.467, 0.003, 18.538], [10.536, 1.667, 22.638], [5.285, 5.167, 22.644], [2.512, 6.916, 20.877], [6.648, 1.669, 21.168], [6.344, 1.136, 14.43], [5.939, 8.83, 14.42], [3.987, 6.915, 22.269], [3.984, 3.416, 22.268], [6.48, 3.177, 14.639], [10.481, 6.915, 20.677], [5.284, 8.666, 22.641], [9.549, 7.18, 14.788], [2.841, 5.166, 22.69], [9.062, 4.725, 17.898], [6.443, 1.676, 18.972], [9.24, 6.916, 22.269], [8.094, 8.672, 22.695], [10.306, 1.815, 15.027], [7.427, 3.365, 18.368], [1.172, 5.195, 19.052], [5.233, 6.916, 20.684], [10.536, 5.164, 22.634], [5.233, 3.416, 20.686], [2.513, 3.418, 20.873], [10.536, 8.661, 22.637], [1.452, 1.836, 19.014], [0.738, 9.956, 14.386], [9.112, 7.331, 17.488], [1.263, 0.444, 16.788], [5.437, 6.836, 14.532], [1.251, 8.552, 18.995], [7.762, 6.92, 20.884], [9.506, 8.996, 14.177], [9.98, 3.28, 13.718], [6.209, 8.672, 18.982], [3.866, 6.3, 15.432], [3.594, 0.415, 18.186], [9.591, 4.607, 15.116], [7.015, 5.321, 11.985], [4.541, 3.421, 14.404], [2.466, 1.775, 15.063], [8.848, 0.601, 17.026], [6.765, 5.312, 14.252], [5.999, 10.316, 16.651], [1.649, 10.352, 18.657], [10.008, 1.854, 10.174], [0.614, 5.849, 14.845], [4.513, 4.135, 11.974], [1.352, 3.526, 17.048], [7.63, 2.315, 11.501], [6.717, 10.141, 11.102]]}, "run_times": ["melt and quench of 2 cells with the learned potential PET-MAD, 64 runs (157 atoms): 2,581 to 6,597 s each on 4 vCPUs (AMD EPYC, Intel Xeon).", "r²SCAN relaxation, 125 runs (157 atoms): 120 to 1,118 s each on 16 vCPUs (AMD EPYC, Intel Xeon).", "HSE06 single point, 4 runs (157 atoms): 373 to 488 s each on 16 vCPUs (AMD EPYC)."]}